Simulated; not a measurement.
{"formula": "C20H10CoN12", "space_group": "P-1", "property": "altermagnetism and spin splitting", "method": {"name": "r²SCAN+rVV10", "program": "dft", "known_error": "Its classing of a given order agreed with a second analysis for all 137 antiferromagnets in our tests, so it is as sure as the calculated order and structure."}, "notes": ["The remaining notes are on the crystal's structure and ground state.", "Without a U, the gap in r²SCAN+rVV10 of a compound with moments on an open d shell can be several times too narrow.", "r²SCAN+rVV10 can choose the wrong magnetic order, or give one to a crystal that really has none."], "structure": {"cell": {"a": 7.148, "b": 7.852, "c": 9.207, "alpha": 75.11, "beta": 79.86, "gamma": 89.29}, "sites": [["Co", "1a", 0, 0, 0], ["C", "2i", 0.0591, 0.663, 0.7705], ["C", "2i", 0.1051, 0.5525, 0.6755], ["C", "2i", 0.1159, 0.8408, 0.7098], ["C", "2i", 0.2047, 0.6143, 0.5243], ["C", "2i", 0.2139, 0.9002, 0.5588], ["C", "2i", 0.261, 0.7892, 0.4623], ["C", "2i", 0.3136, 0.7219, 0.0957], ["C", "2i", 0.3507, 0.2741, 0.9229], ["C", "2i", 0.4601, 0.4523, 0.2061], ["C", "2i", 0.4762, 0.6312, 0.1289], ["N", "2i", 0.0987, 0.9841, 0.7705], ["N", "2i", 0.1784, 0.1227, 0.6673], ["N", "2i", 0.182, 0.8037, 0.0681], ["N", "2i", 0.2128, 0.1867, 0.9704], ["N", "2i", 0.2474, 0.0749, 0.5407], ["N", "2i", 0.4371, 0.3037, 0.2691], ["H", "2i", -0.0169, 0.6153, 0.8863], ["H", "2i", 0.0664, 0.4134, 0.717], ["H", "2i", 0.2372, 0.5204, 0.4561], ["H", "2i", 0.3185, 0.1657, 0.4453], ["H", "2i", 0.3375, 0.8383, 0.3467]], "relaxed_in": "r²SCAN+rVV10", "starting_structure": "a measured one from the Crystallography Open Database"}, "values": {"is_altermagnet": false, "largest_spin_moment_within_a_sphere_μB": 2.57}, "ground_state": {"method": "r²SCAN+rVV10", "program": "dft", "energy_above_hull_meV_per_atom": 325, "magnetic_order": "antiferromagnetic"}, "notes_on_the_results": {"notes": ["In the calculated order, spins are opposed in all of the Co–Co pairs at 7.15 Å and in all at 7.85 Å. The real crystal's pattern can be another.", "It isn't an altermagnet, since a translation takes one spin's atoms to the other's, which makes the two spins' bands the same at every k-point. None of the orders that were searched is one.", "The remaining notes are on the crystal's structure and ground state.", "Its volume ends 6% smaller than in the measured structure from which it began. The calculation leaves out thermal and zero-point expansion."]}}